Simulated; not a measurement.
{"material": "amorphous HfO₂", "defect": "interstitial Mg", "method": "These results are calculated by density functional theory, in the hybrid HSE06 unless a key names another functional. The film is modelled by 6 periodic cells, with no surface, which were chosen from 12 for a low energy and a wide gap. First the learned potential PET-MAD-S 1.6 quenched them from the melt at about 70 K/ps, with springs to keep hot anions from pairing. r²SCAN then aged each by keeping whichever of over 100 local disturbances lowered it, and r²SCAN+rVV10 relaxed it to zero stress. Plain r²SCAN then relaxed its atoms once more. Each site is a random hollow of a cell. The film only relaxes about the defect, and isn't melted or annealed with it, so an impurity that was there during growth may be bonded otherwise. The search can move the defect by a bond or more, and to another place at each charge. Our plane-wave PAW DFT code relaxed each charge at fixed volume and spin, first in r²SCAN (500 eV) from distorted starts and from the neighbouring charges' structures, and then in HSE06 (450 eV) from the best of those, at Γ. Spin–orbit coupling and zero-point motion are left out. Charged cells have Kumagai and Oba's correction, and vertical levels that of Gake et al., both in our own code, with the film's dielectric constants from perturbation theory in r²SCAN, at Γ in one to three of its cells.", "known_error": "In our tests, mostly on vacancies, H and main-group guests in oxides and nitrides, a site's thermodynamic level in HSE06 moved by 0.05 eV in VASP at the same structures (root mean square), by 0.2 in a cell four times as large, and by 0.2 with 60% more starts, which moved a mean of six sites by 0.1. Most hardly moved, and a few by 1 eV or more. Those starts moved HSE06's vertical levels by 0.4 eV, and formation energies in both HSE06 and r²SCAN by 0.2, apart from two sites in Si₃N₄. Where we compared them, HSE06's gaps of such cells lay from about 1.5 eV under measured ones (SiO₂ and AlN) to about 1 over (Nb₂O₅), so whether a level near an edge is in a real film's gap isn't settled.", "check_against_measurements": "In HSE06, eleven vertical levels in amorphous oxides were 0.9 eV from measured absorption, photoemission and detrapping energies (root mean square), which misses our bar of 0.6, though an absorption also has the attraction that these leave out. The error in a change was 1.2 eV, against 2.1 for predicting none. HSE06's thermodynamic levels in two silicate glasses failed against redox potentials in melts: under 80% of pairs were in order, and changes were worse than predicting none. A melt compensates each charge and these cells don't, and the errors follow the defect's charge, by about 1 eV for each unit.", "definitions": "A level is the Fermi level at which two relaxed charges are equal in energy, whatever barrier lies between them. A vertical level keeps the atoms of its first charge, and has no attraction between electron and hole. Each method's edges are its own highest filled and lowest empty levels of the same cell with nothing added. They can be tail states, and they and the film's own traps can lie on the miscoordinated atoms that a fast quench leaves. U is the level at which a charge gains an electron less that at which it loses one. It is given only at sites where every carrier is on or beside the defect, and the spin on the Mg changes in both steps with no bond between anions made or broken, so its mean needn't be the difference of the mean levels. A carrier counts as spread if under about half of it lies in a sphere of 15 atoms' volume. So small a cell can't hold a shallow, hydrogen-like state. A state with no unpaired electron is spin-restricted. Each method has its own state of each charge, which is the lowest that it found, except that one with a spread carrier has to be 0.7 eV lower to count, and one with a carrier trapped elsewhere 0.5 eV. Charges that weren't tried can be lower, as the film itself can trap further carriers. A bond is any contact within 0.45 Å of the covalent radii's sum that no third atom bridges at over 80°. Formation energies have the Fermi level at the method's own valence edge, and exchange atoms with hcp Mg. They leave out what the glass itself gained, where undoing the defect shows a gain. If the Mg held all the change, its formal valence would be the charge. An atom's spin or share is that in its Voronoi cell.", "charges_tried": ["+2", "+1", "0"], "site": "6 of 6", "place_angstrom": [6.19, 3.08, 3.82], "the_host_cells_atoms_by_number_of_bonds_in_r2scan": {"Hf": {"5": 1, "6": 12, "7": 19, "8": 4}, "O": {"2": 3, "3": 42, "4": 25, "5": 2}}, "structure_before_relaxing_made_from_the_r2scan_host": {"lattice_angstrom": [[11.318, 0.218, -0.187], [0.216, 10.967, -0.018], [-0.187, -0.018, 10.689]], "positions_angstrom": {"Hf1": [10.1, 7.27, 6.88], "Hf2": [10.08, 7.34, -0.16], "Hf3": [4.22, 4.71, 1.27], "Hf4": [3.18, 8.56, 7.41], "Hf5": [4.3, 5.72, 5.97], "Hf6": [0.74, 1.91, 9.26], "Hf7": [3.31, 7.65, 10.53], "Hf8": [9.92, 6.94, 3.65], "Hf9": [4.31, 1.42, 3.61], "Hf10": [8.03, 4.73, 6.18], "Hf11": [7.99, 10.23, 10.1], "Hf12": [1.18, 5.61, 9.34], "Hf13": [7.8, 1.91, 4.42], "Hf14": [5.63, 3.45, 8.88], "Hf15": [8.94, 9.8, 5.06], "Hf16": [10.22, 3.78, 3.94], "Hf17": [-0.33, 9.79, 8.67], "Hf18": [8.78, 4.35, 9.51], "Hf19": [6.71, 10.39, 2.45], "Hf20": [6.57, 7.14, 8.35], "Hf21": [2.04, 3.28, 3.38], "Hf22": [1.45, 6.5, 2.17], "Hf23": [1.15, 5.49, 5.66], "Hf24": [7.9, 4.55, 2.11], "Hf25": [3.75, 8.6, 3.21], "Hf26": [6.62, 7.55, 4.53], "Hf27": [10.22, 2.08, 1.03], "Hf28": [1.9, 0.21, 1.03], "Hf29": [3.78, 1.9, 6.77], "Hf30": [4.54, -0.04, 9.56], "Hf31": [0.54, 1.5, 5.99], "Hf32": [6.94, 7.34, 1.05], "Hf33": [6.18, 10.42, 6.59], "Hf34": [1.08, 9.06, 5.13], "Hf35": [10.05, 9.96, 1.89], "Hf36": [8.76, 1.84, 7.6], "O37": [9.69, 5.17, 2.56], "O38": [3.11, 9.21, 5.15], "O39": [9.78, 5.43, 5.28], "O40": [1.72, 8.12, 3.36], "O41": [7.88, 0.41, 6.14], "O42": [3.01, 9.28, 1.21], "O43": [3.91, 9.16, 9.28], "O44": [-0.02, 0.03, 1.91], "O45": [1.46, 3.71, 9.03], "O46": [4.67, 6.93, 7.61], "O47": [5.22, 1.12, 5.49], "O48": [6.82, 5.11, 8.75], "O49": [8.09, 9.11, 1.48], "O50": [5.84, 8.35, 2.53], "O51": [0.67, 3.43, 5.29], "O52": [7.43, 2.56, 8.99], "O53": [6.85, 9.63, 4.55], "O54": [2.89, 4.73, 4.82], "O55": [10.83, 1.2, 7.48], "O56": [6.56, 8.44, 6.69], "O57": [8.64, 3.49, 0.59], "O58": [6.64, 10.46, 8.54], "O59": [4.18, 3.32, 2.84], "O60": [8.41, 6.46, 7.53], "O61": [6.31, 1.42, 3.07], "O62": [10.65, 7.96, 8.67], "O63": [4.65, 7.15, 4.48], "O64": [10.56, 7.67, 1.81], "O65": [8.84, 0.55, 0.82], "O66": [4.28, 10.51, 7.26], "O67": [7.81, 4.04, 4.18], "O68": [8.43, 6.07, 0.42], "O69": [6.09, 5.48, 1.71], "O70": [6.28, 10.68, 0.41], "O71": [13.85, 1.58, 2.38], "O72": [8.97, 2.56, 2.78], "O73": [8.68, 7.77, 5.19], "O74": [9.27, 3.87, 7.57], "O75": [4.69, 10.48, 3.01], "O76": [0.48, 5.53, 3.71], "O77": [0.31, 5.68, 7.47], "O78": [3.1, 5.57, 10.33], "O79": [8.67, 10.98, 3.39], "O80": [-0.68, 5.29, -0.74], "O81": [1.95, 1.55, 7.47], "O82": [4.43, 3.86, 7.11], "O83": [10.03, 2.55, 9.59], "O84": [2.17, 4.61, 1.87], "O85": [4.95, 3.51, 10.67], "O86": [4.87, 1.65, 8.45], "O87": [10.4, 9.15, 3.78], "O88": [9.76, 2.22, 5.3], "O89": [2.78, 1.97, 4.98], "O90": [3.51, 6.84, 1.9], "O91": [2.57, 6.8, 6.28], "O92": [0.65, 10.94, 4.84], "O93": [10.21, 9.42, -0.15], "O94": [1.0, 6.91, 0.3], "O95": [5.38, 7.29, 10.3], "O96": [8.98, 0.03, 8.69], "O97": [7.32, 2.83, 6.29], "O98": [11.37, 7.46, 5.24], "O99": [12.01, 2.19, 11.05], "O100": [2.2, 7.41, 8.86], "O101": [10.13, 9.39, 6.61], "O102": [0.15, 2.76, 2.81], "O103": [7.8, 8.15, 9.74], "O104": [3.03, 0.9, 10.38], "O105": [7.86, 6.76, 3.06], "O106": [1.33, 9.34, 7.2], "O107": [0.72, -0.22, 9.83], "O108": [6.39, 5.84, 5.77], "Mg109": [6.19, 3.08, 3.82]}}, "gap_in_hse06_ev": 5.61, "gap_in_r2scan_ev": 4.49, "levels": [{"charges": "+2/+1", "above_valence_edge_in_hse06_ev": 4.43, "below_conduction_edge_in_hse06_ev": 1.18, "above_valence_edge_in_r2scan_ev": 3.64}, {"charges": "+1/0", "above_valence_edge_in_hse06_ev": 4.19, "below_conduction_edge_in_hse06_ev": 1.42, "above_valence_edge_in_r2scan_ev": 3.48}, {"charges": "+2/0", "above_valence_edge_in_hse06_ev": 4.31, "below_conduction_edge_in_hse06_ev": 1.3, "above_valence_edge_in_r2scan_ev": 3.56}], "vertical_levels": [{"from_charge": "0", "to_charge": "+1", "above_valence_edge_in_hse06_ev": 3.06, "below_conduction_edge_in_hse06_ev": 2.55}], "u_by_charge_in_hse06_ev": {"+1": -0.24}, "gained_by_the_glass_itself_in_hse06_ev": 0.12, "gained_by_the_glass_itself_in_r2scan_ev": 0.16, "states_in_hse06": [{"charge": "+2", "unpaired_electrons": 0, "lowest_of_the_charges_tried_at_fermi_levels": "below 4.31 eV", "formation_energy_in_r2scan_ev": -5.88, "correction_included_in_hse06_ev": 0.61, "bonds_of_the_added_Mg": "O at 1.98, O at 2.02, O at 2.03, O at 2.05 Å", "unpaired_electrons_tried_in_either_method": [0], "starts": {"HSE06": 1, "r²SCAN": 10}, "largest_force_ev_per_angstrom": 0.013, "relaxed_positions_of_atoms_that_moved_over_0.15_angstrom": {"Hf3": [4.13, 4.73, 0.83], "Hf5": [4.38, 5.81, 6.39], "Hf6": [0.99, 1.94, 9.27], "Hf10": [8.07, 4.75, 6.52], "Hf13": [7.24, 2.22, 4.74], "Hf14": [5.93, 3.3, 8.86], "Hf16": [10.18, 3.65, 4.17], "Hf18": [8.88, 4.34, 9.72], "Hf21": [1.71, 3.12, 2.37], "Hf23": [1.36, 5.22, 5.65], "Hf24": [7.86, 4.52, 2.29], "Hf26": [6.65, 7.63, 4.74], "Hf28": [1.88, 0.04, 0.93], "Hf29": [3.83, 2.46, 6.67], "Hf31": [0.96, 1.28, 6.01], "Hf34": [0.94, 8.98, 5.06], "Hf36": [8.93, 1.89, 7.68], "O37": [9.7, 5.09, 2.8], "O38": [3.04, 9.05, 5.1], "O39": [9.6, 5.42, 5.29], "O43": [3.73, 9.33, 9.33], "O46": [4.69, 7.23, 7.76], "O47": [5.28, 1.47, 5.47], "O48": [7.02, 5.08, 8.83], "O50": [5.82, 8.33, 2.68], "O51": [0.51, 3.2, 5.59], "O52": [7.69, 2.44, 9.22], "O54": [3.21, 4.28, 5.53], "O55": [10.99, 1.3, 7.44], "O56": [6.69, 8.58, 6.77], "O57": [8.81, 3.48, 0.82], "O59": [3.86, 3.51, 2.72], "O60": [8.57, 6.52, 7.62], "O63": [4.76, 6.74, 4.48], "O64": [10.6, 7.42, 1.79], "O66": [4.35, 10.35, 7.2], "O67": [6.68, 4.13, 4.21], "O69": [5.93, 5.37, 1.78], "O71": [13.87, 1.46, 2.24], "O72": [8.54, 2.81, 3.22], "O74": [9.36, 3.94, 7.8], "O75": [4.64, 10.45, 3.17], "O76": [1.08, 4.97, 3.59], "O78": [3.22, 5.71, 9.98], "O79": [8.63, 10.87, 3.27], "O80": [-0.62, 5.37, -0.62], "O81": [2.22, 1.68, 7.56], "O82": [4.61, 4.16, 7.55], "O83": [10.22, 2.51, 9.65], "O84": [2.0, 4.63, 1.14], "O85": [4.99, 3.4, 10.57], "O86": [4.91, 1.66, 8.22], "O88": [9.11, 2.71, 5.62], "O89": [2.76, 1.65, 5.05], "O92": [0.4, 10.87, 4.81], "O94": [1.24, 7.11, 0.25], "O97": [7.01, 3.04, 6.78], "O98": [11.42, 7.18, 5.01], "O99": [12.14, 2.33, 11.18], "O100": [2.11, 7.56, 8.75], "O101": [10.36, 9.31, 6.41], "O102": [-0.16, 2.52, 2.86], "O104": [2.89, 0.99, 10.25], "O105": [7.73, 6.66, 3.19], "O106": [1.38, 9.63, 7.08], "O108": [6.48, 6.07, 6.24], "Mg109": [5.0, 4.95, 3.56]}}, {"charge": "+1", "unpaired_electrons": 1, "carriers": "on or beside the defect", "formation_energy_in_r2scan_ev": -2.24, "correction_included_in_hse06_ev": 0.21, "bonds_of_the_added_Mg": "O at 2.05, O at 2.06, O at 2.08, O at 2.16 Å", "atoms_with_most_spin": [{"atom": "Mg109", "spin": 0.26}, {"atom": "Hf5", "spin": 0.18, "from_the_added_atom_angstrom": 3.0, "bonds": "O at 2.03, O at 2.05, O at 2.05, O at 2.06, O at 2.19, O at 2.19 Å"}], "unpaired_electrons_tried_in_either_method": [1], "starts": {"HSE06": 1, "r²SCAN": 19}, "largest_force_ev_per_angstrom": 0.025, "relaxed_positions_of_atoms_that_moved_over_0.15_angstrom": {"Hf3": [4.19, 4.78, 0.92], "Hf5": [4.31, 5.71, 6.31], "Hf6": [1.04, 1.89, 9.24], "Hf13": [7.44, 2.02, 4.58], "Hf14": [5.94, 3.27, 8.95], "Hf16": [10.2, 3.58, 4.11], "Hf17": [-0.22, 9.82, 8.5], "Hf18": [8.98, 4.3, 9.48], "Hf21": [1.77, 3.14, 2.35], "Hf23": [1.24, 5.23, 5.71], "Hf26": [6.63, 7.61, 4.74], "Hf28": [1.88, 0.05, 0.94], "Hf29": [3.91, 2.45, 6.64], "Hf31": [0.98, 1.32, 5.97], "Hf35": [9.95, 10.08, 1.93], "Hf36": [8.94, 1.8, 7.55], "O37": [9.76, 5.09, 2.78], "O39": [9.65, 5.34, 5.25], "O43": [3.76, 9.25, 9.34], "O46": [4.7, 7.12, 7.72], "O47": [5.33, 1.31, 5.47], "O48": [7.04, 5.04, 8.89], "O51": [0.46, 3.21, 5.57], "O52": [7.72, 2.41, 9.09], "O54": [2.9, 4.23, 6.04], "O55": [11.04, 1.2, 7.42], "O56": [6.68, 8.53, 6.78], "O57": [8.86, 3.56, 0.64], "O59": [3.9, 3.55, 2.72], "O60": [8.56, 6.42, 7.62], "O61": [6.16, 1.46, 2.99], "O63": [4.77, 6.74, 4.44], "O64": [10.68, 7.32, 1.83], "O66": [4.35, 10.32, 7.26], "O67": [7.14, 4.14, 4.24], "O68": [8.44, 6.13, 0.61], "O69": [6.01, 5.36, 1.85], "O71": [13.94, 1.49, 2.2], "O72": [8.65, 2.72, 2.97], "O75": [4.64, 10.48, 3.16], "O76": [1.16, 4.96, 3.6], "O78": [3.26, 5.67, 10.01], "O81": [2.25, 1.64, 7.52], "O82": [4.84, 4.11, 7.49], "O83": [10.26, 2.52, 9.58], "O84": [2.03, 4.65, 1.13], "O86": [4.91, 1.65, 8.27], "O87": [10.29, 9.07, 3.68], "O88": [9.36, 2.27, 5.38], "O89": [2.78, 1.75, 5.01], "O93": [10.12, 9.39, 0.03], "O94": [1.23, 7.09, 0.25], "O97": [7.22, 2.88, 6.55], "O98": [11.36, 7.22, 5.04], "O99": [12.16, 2.33, 11.15], "O101": [10.35, 9.34, 6.4], "O102": [-0.08, 2.55, 2.82], "O104": [2.89, 0.94, 10.22], "O105": [7.76, 6.73, 3.19], "O106": [1.4, 9.5, 7.1], "O108": [6.47, 6.05, 6.2], "Mg109": [5.28, 4.79, 3.68]}}, {"charge": "0", "unpaired_electrons": 0, "carriers": "on or beside the defect", "lowest_of_the_charges_tried_at_fermi_levels": "above 4.31 eV", "formation_energy_in_r2scan_ev": 1.23, "bonds_of_the_added_Mg": "O at 2.09, O at 2.12, O at 2.13, Hf at 2.99 Å", "other_minima": [{"uncorrected_energy_over_this_in_hse06_ev": 0.24, "unpaired_electrons": 2, "carriers": "some away from the defect"}], "unpaired_electrons_tried_in_either_method": [0, 2], "starts": {"HSE06": 2, "r²SCAN": 34}, "largest_force_ev_per_angstrom": 0.05, "relaxed_positions_of_atoms_that_moved_over_0.15_angstrom": {"Hf3": [4.22, 4.81, 0.94], "Hf5": [4.31, 5.71, 6.24], "Hf6": [1.05, 1.87, 9.22], "Hf13": [7.48, 1.97, 4.53], "Hf14": [5.95, 3.28, 8.93], "Hf16": [10.18, 3.58, 4.1], "Hf17": [-0.21, 9.81, 8.5], "Hf18": [9.02, 4.27, 9.42], "Hf21": [1.79, 3.13, 2.31], "Hf23": [1.22, 5.24, 5.72], "Hf26": [6.63, 7.61, 4.7], "Hf28": [1.87, 0.05, 0.95], "Hf29": [3.96, 2.51, 6.58], "Hf30": [4.5, 0.01, 9.42], "Hf31": [0.98, 1.37, 5.96], "Hf35": [9.95, 10.08, 1.91], "Hf36": [8.95, 1.77, 7.51], "O37": [9.8, 5.1, 2.76], "O46": [4.72, 7.09, 7.7], "O48": [7.07, 5.03, 8.86], "O51": [0.44, 3.25, 5.57], "O52": [7.73, 2.4, 9.04], "O54": [2.84, 4.26, 6.19], "O55": [11.06, 1.2, 7.43], "O56": [6.7, 8.51, 6.77], "O57": [8.84, 3.57, 0.58], "O59": [3.89, 3.5, 2.59], "O60": [8.56, 6.4, 7.58], "O61": [6.17, 1.48, 2.97], "O63": [4.71, 7.01, 4.52], "O64": [10.7, 7.35, 1.85], "O66": [4.36, 10.29, 7.29], "O67": [7.4, 4.13, 4.22], "O68": [8.46, 6.15, 0.62], "O69": [6.04, 5.31, 1.93], "O71": [13.94, 1.47, 2.2], "O72": [8.73, 2.67, 2.85], "O74": [9.4, 3.81, 7.51], "O75": [4.66, 10.48, 3.17], "O76": [1.21, 4.98, 3.61], "O78": [3.25, 5.67, 10.02], "O81": [2.27, 1.66, 7.49], "O82": [4.91, 4.14, 7.45], "O83": [10.26, 2.52, 9.59], "O84": [2.01, 4.67, 1.12], "O86": [4.9, 1.68, 8.25], "O87": [10.3, 9.08, 3.67], "O88": [9.41, 2.18, 5.32], "O89": [2.76, 1.81, 4.98], "O93": [10.12, 9.38, 0.02], "O94": [1.2, 7.09, 0.25], "O95": [5.33, 7.22, 10.47], "O96": [9.08, -0.07, 8.62], "O97": [7.25, 2.85, 6.48], "O98": [11.37, 7.25, 5.05], "O99": [12.15, 2.33, 11.16], "O101": [10.34, 9.36, 6.4], "O102": [-0.05, 2.55, 2.84], "O104": [2.88, 0.93, 10.2], "O106": [1.4, 9.46, 7.14], "O108": [6.48, 6.03, 6.11], "Mg109": [5.36, 4.44, 3.75]}}]}